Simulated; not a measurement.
{"formula": "SnB4O7", "space_group": "Pmn2_1", "property": "point defect", "of": {"defect": "In on Sn's site"}, "method": {"name": "DD-RSH-CAM supercell at one k-point, with the atoms held where r²SCAN left them after a search in PBEsol, and corrected for its size", "program": "VASP 6.6.1, with our DFT code for the band gap and the permittivities, and pydefect 0.10.1 for the correction", "known_error": "Seventeen donors' levels were 0.19 eV from measured ones on average, but the six deeper than 0.1 eV were 0.4 off and the worst 1.7."}, "notes": ["Charges from +1 to −1 were calculated, in a supercell of 120 atoms whose images lie 9.6 Å apart. There, at one mean-value k-point, away from Γ, VASP relaxed nine defect structures with PBEsol, and then, with r²SCAN, the best at each charge that the defect held. A relaxation stops, often at its first step in the second functional, once it is predicted to gain under 4 meV more in the first or 8 meV in the second, and that gain is counted. One that runs out of steps may have up to 50 meV left. The size correction (after Kumagai and Oba) uses a static permittivity of 13 to 27 by axis.", "Only the nearest neighbours are listed, so longer bonds may be left out.", "In our tests on nine oxides of Zn, Cd or main-group metals, DD-RSH-CAM's gap was always wider than the measured one, by 0.7 eV on average. So this gap may be too wide, and levels may lie nearer one edge or both than is given.", "The remaining notes are on the crystal's structure and ground state.", "The measured crystal that matches it was made under high pressure, and may be only metastable at normal pressure.", "The gap in r²SCAN is typically 20 to 30% too narrow, by our tests."], "caution": "Some of these results are doubtful; see the notes after them.", "structure": {"cell": {"a": 10.872, "b": 4.451, "c": 4.237}, "sites": [["Sn", "2a", 0, 0.1705, 0], ["B", "4b", 0.1227, 0.6721, 0.445], ["B", "4b", 0.2489, 0.8238, 0.9143], ["O", "2a", 0, 0.768, 0.3361], ["O", "4b", 0.1382, 0.7273, 0.7744], ["O", "4b", 0.143, 0.3591, 0.3645], ["O", "4b", 0.2189, 0.8713, 0.2684]], "relaxed_in": "r²SCAN", "starting_structure": "a measured one from the Crystallography Open Database"}, "values": {"host_band_gap_eV": 5.89, "stable_charges": [1, 0, -1], "transition_levels": [{"charges": "+1/0", "above_valence_band_eV": 1.95, "below_conduction_band_eV": 3.94}, {"charges": "0/-1", "above_valence_band_eV": 2.84, "below_conduction_band_eV": 3.05}]}, "ground_state": {"method": "r²SCAN", "program": "our DFT code", "energy_above_hull_meV_per_atom": 0, "magnetic_order": "none"}, "notes_on_the_results": {"notes": ["VASP then ran DD-RSH-CAM on three of the defect's structures and on the perfect cell, with the atoms held. Those are the states that were stable in r²SCAN or might become so, and the hybrid hasn't tested any other charge. The valence-band top is the perfect cell's highest level, moved by r²SCAN's step from its k-point to the true top, and the gap of 5.9 eV is DD-RSH-CAM's by our DFT code. These values leave out spin–orbit coupling, which narrows the ground state's gap by 0.05 eV. DD-RSH-CAM's share of exact exchange falls from 100% at short range to 27% at long range, which is the inverse of the crystal's electronic permittivity, and is half way between at 0.3 Å.", "As the Fermi level rises through the gap, the defect's charge goes from +1 to 0, then −1. (+1/0) lies 1.95 eV above the valence-band top and 3.94 eV below the conduction-band bottom. (0/−1) lies 2.84 eV above the valence-band top and 3.05 eV below the conduction-band bottom.", "Counting from the valence-band top, the study from r²SCAN's energies, in HSE06's gap of 4.8 eV, has (+1/0) at 1.43 eV; (0/−1) at 2.25 eV. That puts (+1/0) 3.36 eV and (0/−1) 2.54 eV below HSE06's conduction-band bottom.", "At a charge of −1, it has 8 O at 2.50 to 3.01 Å, where Sn had 8 O at 2.29 to 3.05 Å. At a charge of 0, with one unpaired electron and 67% of the atoms' spin on one In, it has 5 O at 2.24 to 2.56 Å, where Sn had 5 O at 2.29 to 2.66 Å. At a charge of +1, it has 5 O at 2.12 to 2.33 Å, where Sn had 5 O at 2.29 to 2.66 Å.", "At a charge of +1, DD-RSH-CAM leaves a force of 0.8 eV/Å, net of any in the perfect cell, on an atom, so that state might gain up to some tenths of an eV by relaxing."]}, "run_times": {"this_property": ["Our DFT code, r²SCAN DFPT permittivity and Born charges with their ground state (24 atoms, 60 k-points, further k-points of its own for the field's response): 15 s on 16 vCPUs (AMD EPYC).", "Our DFT code, RPA@r²SCAN dielectric matrix at one q-point with its ground state (24 atoms, 4 k-points, 855 empty bands, 150 eV screening cutoff): 34 s on 16 vCPUs (Intel Xeon).", "Our DFT code, DD-RSH-CAM single point (24 atoms, 36 k-points): 76 s on 16 vCPUs (Intel Xeon).", "Our DFT code, DD-RSH-CAM's screened stand-in single point with band energies (24 atoms, 36 k-points, bands at 1 k-point): 75 s on 16 vCPUs (Intel Xeon).", "Our DFT code, r²SCAN single point (24 atoms, 60 k-points): 15 s on 4 vCPUs (AMD EPYC).", "Our DFT code, HSE06 single point with band energies (24 atoms, 36 k-points, bands at 1 k-point): 51 s on 16 vCPUs (AMD EPYC).", "Our DFT code, r²SCAN single point with band energies (24 atoms, 147 k-points, bands at 4 k-points): 25 s on 4 vCPUs (AMD EPYC).", "Our DFT code, r²SCAN DFPT Γ-point phonons, permittivity and Born charges with their ground state (24 atoms, 60 k-points, further k-points of its own for the field's response): 56 s on 16 vCPUs (AMD EPYC).", "pydefect, finite-size charge corrections, 10 runs: 2 to 3 s each on 4 vCPUs (AMD EPYC), summing to 22 s.", "Its runs, timed or not, include those on the perfect crystal, and the semilocal search for the defect's structures."]}}